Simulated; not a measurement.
{"formula": "BaSr4Te5", "space_group": "I4/mmm", "property": "electronic permittivity and Born charges", "method": {"name": "HSE06 perturbation theory, with the ions held, on the structure from r²SCAN+rVV10", "program": "dft", "known_error": "In our tests of HSE06 on 19 crystals without moments, the electronic permittivity was typically 2% from the measured one, and at worst 35% too low."}, "notes": ["The indices and the reflectance, at normal incidence, hold well below the gap and above the vibrations, and the polarisability is by Clausius and Mossotti's relation. A single permittivity is a mean over directions, and the single index and the reflectance follow from the mean electronic permittivity. The principal indices are listed lowest first, and the birefringence is their spread.", "Tensors have x along a and y in the plane of a and b, and a Born tensor is that of the atom at its site's listed position, with a row for each direction of the field. An element's sites are numbered in the structure's order.", "The structure's stability wasn't tested in HSE06.", "The values leave out spin–orbit coupling.", "The remaining notes are on the crystal's structure and ground state.", "The gap in r²SCAN+rVV10 is typically 20 to 30% too narrow, by our tests.", "With spin–orbit coupling a gap in r²SCAN+rVV10 is usually too narrow, so it needn't be nearer the real one than the gap without."], "caution": "Some of these results are doubtful; see the notes after them.", "values": {"electronic_permittivity": 5.31, "refractive_index": 2.3, "principal_refractive_indices": [2.302, 2.305, 2.305], "birefringence": 0.002, "reflectance_below_the_gap": 0.156, "electronic_polarisability_Å3_per_formula_unit": 54.0, "electronic_permittivity_tensor": [[5.31, 0, 0], [0, 5.31, 0], [0, 0, 5.3]], "born_charges_e": [{"site": "Ba", "mean": 2.5, "tensor": [[2.51, 0, 0], [0, 2.51, 0], [0, 0, 2.47]]}, {"site": "Sr1", "mean": 2.37, "tensor": [[2.36, 0, 0], [0, 2.36, 0], [0, 0, 2.38]]}, {"site": "Sr2", "mean": 2.38}, {"site": "Te1", "mean": -2.46, "tensor": [[-2.5, 0, 0], [0, -2.5, 0], [0, 0, -2.39]]}, {"site": "Te2", "mean": -2.4}, {"site": "Te3", "mean": -2.38, "tensor": [[-2.36, 0, 0], [0, -2.36, 0], [0, 0, -2.41]]}]}, "structure": {"cell": {"a": 4.773, "c": 33.679}, "sites": [["Ba", "2a", 0, 0, 0], ["Sr", "4e", 0, 0, 0.201], ["Sr", "4e", 0, 0, 0.3986], ["Te", "2b", 0, 0, 0.5], ["Te", "4e", 0, 0, 0.1026], ["Te", "4e", 0, 0, 0.2997]], "relaxed_in": "r²SCAN+rVV10", "starting_structure": "a calculated one from the Alexandria database"}, "ground_state": {"method": "r²SCAN+rVV10", "program": "dft", "energy_above_hull_meV_per_atom": 13, "magnetic_order": "none"}, "notes_on_the_results": {"notes": ["Those differ slightly, which adds to the error of any difference between the runs, and can by itself fail a check.", "The field's k-mesh was a little too coarse. So HSE06's response is corrected by two thirds of the change that r²SCAN shows from that mesh to a converged one, since HSE06's electronic permittivity changed by about that share in our tests. Uncorrected, the mean electronic permittivity is 5.26."]}, "run_times": {"this_property": ["HSE06 single point (10 atoms, 25 k-points): 15 s on 16 vCPUs (AMD EPYC).", "HSE06 DFPT permittivity and Born charges with their ground state (10 atoms, 25 k-points): 13 min on 32 vCPUs (AMD EPYC).", "r²SCAN DFPT permittivity and Born charges with their ground state (10 atoms, 25 k-points): 2.6 min on 4 vCPUs (AMD EPYC).", "r²SCAN DFPT permittivity and Born charges with their ground state (10 atoms, 49 k-points, further k-points of its own for the field's response): 32 s on 16 vCPUs (AMD EPYC).", "Together these used 7.3 vCPU-hours."]}}